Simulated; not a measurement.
{"formula": "TiFe3Al2", "space_group": "P4/mmm", "property": "magnetic moments under pressure", "method": {"name": "r²SCAN, from cells of slightly less and more volume with the shape and atoms relaxed, at 0 K", "program": "dft", "known_error": "In our tests of r²SCAN on three strongly magnetic metals, the net moment's fall with pressure was within 12% of the measured one in two of them, but three times too small in YFe₂, and in 29 crystals whose d ln m/d ln V was 1 or more, another meta-GGA found no magnetic order in half, and typically differed by a factor of two in the rest."}, "notes": ["The remaining notes are on the crystal's structure and ground state.", "r²SCAN puts the magnetic metals Cr, Fe and Co too low in energy beside many of their compounds, so one that has been made can seem unstable, most of all where that element is among its competing phases.", "r²SCAN can give a metal moments that are too large, or that the real one lacks, and can choose the wrong order."], "caution": "Some of these results are doubtful; see the notes after them.", "values": {"log_moment_slope_with_log_volume": 2.2, "hydrostatic_bulk_modulus_GPa": 160}, "structure": {"cell": {"a": 2.913, "c": 8.711}, "sites": [["Ti", "1a", 0, 0, 0], ["Fe", "1d", 0.5, 0.5, 0.5], ["Fe", "2h", 0.5, 0.5, 0.1667], ["Al", "2g", 0, 0, 0.3225]], "relaxed_in": "r²SCAN", "starting_structure": "a calculated one from the Alexandria database"}, "ground_state": {"method": "r²SCAN", "program": "dft", "energy_above_hull_meV_per_atom": 90, "magnetic_order": "antiferromagnetic"}, "notes_on_the_results": {"notes": ["With 2% less and more volume (steps of 0.02 in ln V), and the shape and atoms relaxed, in the same magnetic order, the pressure changes by +3.34 and −3.04 GPa, which is a bulk modulus of 160 GPa. Each 1% of volume changes a by 0.31% and c by 0.39%.", "The integral of the spin density's size, which is 0.51 μB per atom, changes by −4.20% when squeezed and by +4.61% when stretched, so d ln m/d ln V is 2.20.", "Its elastic constants didn't settle whether the structure is mechanically stable, and these results are for it with its symmetry kept.", "The remaining notes are on the crystal's structure and ground state.", "In its magnetic order, a distortion strains the crystal by up to 0.9%, which is averaged out in the structure that is given."]}, "run_times": {"this_property": ["r²SCAN relaxation in a fixed cell, 8 runs (12 atoms, 576 k-points, spin-polarised): from 28 s (1 step) to 40 s (4 steps) on 16 vCPUs (AMD EPYC), summing to 4.6 min."]}}